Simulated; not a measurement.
{"formula": "C8H12Cu2O8P2", "space_group": "P2_1/c", "property": "orbital make-up of the electronic states", "method": {"name": "r²SCAN+rVV10, with Löwdin's projections of the states", "program": "our DFT code", "known_error": "In our tests on 61 crystals, our DFT code and VASP agreed within 0.05 eV on a centre and 1 point on a share nine times in ten, but another choice of orbitals often changes a share by 10 to 60% of itself, and typically moves a centre by 0.1 eV, or by 0.3 for an early metal's d and 0.7 for a metal's p."}, "notes": ["Our DFT code projects the states on free atoms' orbitals, made orthogonal by Löwdin's method, and our own script averages over energy, so counts and shares are approximate.", "A shell's centre is the mean energy of the middle 80% of its filled states, over all its element's atoms, and its marks are the means around their 10% and 90% points. Its count includes its share of the bonds, so a formally empty shell has one too.", "What a shell has below the lowest energy that is counted, as in the 2s bands of N, O and F, is left out, so its count can be short.", "Energies are from the valence-band top, and states are counted down to −12 eV. A shell may have gaps between its marks, so its centre is a mean and needn't be a level. Weight in a distant band can pull a mark far out, and the centre too.", "The shares of the highest filled and the lowest empty state are means over any states that are degenerate with them. Those within 0.3 eV can differ, since a flatter band nearby can outweigh that state.", "The rest of the states lies in shells that aren't named, such as most elements' outer s, or in no orbital, as between the atoms. Most metals' empty p shells aren't projected on, so their neighbours' counts and shares take in part of that weight.", "The remaining notes are on the crystal's structure and ground state.", "r²SCAN binds monovalent Cu in oxides too weakly against divalent Cu and the metal, by about 0.1 eV for each Cu atom in our test against measurement. So it makes Cu₂O unstable against CuO and Cu, though the real one is stable.", "Without a U, the gap in r²SCAN+rVV10 of a compound with moments on an open d shell can be several times too narrow.", "r²SCAN+rVV10 can choose the wrong magnetic order, or give one to a crystal that really has none."], "caution": "The crystal's structure or ground state is in some doubt; see the notes after the results.", "values": {"filled_shells": {"Cu 3d": {"electrons_per_atom": 9.2, "centre_eV": -2.19, "lower_mark_eV": -4.9, "upper_mark_eV": -0.9}, "H 1s": {"electrons_per_atom": 0.6, "centre_eV": -5.96, "lower_mark_eV": -9.7, "upper_mark_eV": -2.8}, "C 2p": {"electrons_per_atom": 3.0, "centre_eV": -4.53, "lower_mark_eV": -8.9, "upper_mark_eV": -0.8}, "P 3p": {"electrons_per_atom": 1.3, "centre_eV": -6.0, "lower_mark_eV": -8.6, "upper_mark_eV": -2.9}, "O 2p": {"electrons_per_atom": 5.1, "centre_eV": -4.17, "lower_mark_eV": -7.8, "upper_mark_eV": -1.4}}, "shares_within_0.3_eV_of_the_valence_band_top_percent": {"C 2p": 75, "O 2p": 13, "Cu 3d": 4, "H 1s": 3, "P 3p": 2, "the rest": 3}, "shares_within_0.3_eV_of_the_conduction_band_bottom_percent": {"Cu 3d": 66, "O 2p": 26, "C 2p": 1, "P 3p": 1, "the rest": 6}, "shares_of_the_highest_filled_state_percent": {"C 2p": 72, "O 2p": 14, "Cu 3d": 5, "H 1s": 3, "P 3p": 2, "the rest": 3}, "shares_of_the_lowest_empty_state_percent": {"Cu 3d": 68, "O 2p": 23, "P 3p": 2, "C 2p": 1, "the rest": 6}, "other_spins_edge_below_the_valence_band_top_eV": 0.05, "other_spins_edge_above_the_conduction_band_bottom_eV": 0.1, "top_and_bottom_have_opposite_spins": true}, "structure": {"cell": {"a": 10.708, "b": 7.489, "c": 7.328, "beta": 93.03}, "sites": [["Cu", "4e", 0.0349, 0.1884, 0.0663], ["H", "4e", 0.1786, 0.0739, 0.3057], ["H", "4e", 0.1728, 0.5604, 0.6412], ["H", "4e", 0.3052, 0.0644, 0.8515], ["H", "4e", 0.3149, 0.6697, 0.3324], ["H", "4e", 0.3779, 0.2596, 0.5984], ["H", "4e", 0.4523, 0.6984, 0.6141], ["C", "4e", 0.3029, 0.5462, 0.2536], ["C", "4e", 0.4033, 0.5238, 0.1205], ["C", "4e", 0.4313, 0.1457, 0.5545], ["C", "4e", 0.4728, 0.6691, 0.0636], ["P", "4e", 0.1444, 0.5462, 0.1563], ["O", "4e", 0.0598, 0.506, 0.3146], ["O", "4e", 0.1193, 0.7281, 0.0645], ["O", "4e", 0.1318, 0.1046, 0.5138], ["O", "4e", 0.1884, 0.0663, 0.1718]], "relaxed_in": "r²SCAN+rVV10", "starting_structure": "a measured one from the Crystallography Open Database"}, "ground_state": {"method": "r²SCAN+rVV10", "program": "our DFT code", "energy_above_hull_meV_per_atom": 118, "magnetic_order": "ferrimagnetic", "kind_of_order_is_decided_in_this_method": false}, "notes_on_the_results": {"notes": ["The remaining notes are on the crystal's structure and ground state.", "The magnetic order is undecided, since the lowest states are too close to rank with confidence.", "The gap depends on the order: in r²SCAN+rVV10 and on the same k-points, another state, with opposed spins and no net moment, has a gap that is 0.07 eV wider."]}, "run_times": {"this_property": ["Our DFT code, r²SCAN+rVV10 single point with density of states (64 atoms, 48 k-points, 384-point k-mesh for the density of states, spin-polarised): 17 min on 16 vCPUs (AMD EPYC)."]}}